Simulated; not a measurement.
{"formula": "Te", "space_group": "P3_121", "property": "refractive index and optical absorption", "method": {"name": "r²SCAN+rVV10 by independent particles, moved to HSE06's gap, without excitons, local fields, phonons or spin–orbit coupling", "program": "dft", "known_error": "In our test on PbTe, whose gap spin–orbit coupling nearly closes, this method falsely made it a solar cell of 28% efficiency."}, "notes": ["Local fields would lower the index and the absorption most for light polarised perpendicular to its chains. If p, d or f levels of Te form a band edge, spin–orbit coupling mixes them, which can shrink the spread between polarisations.", "Coordinates of k are in the reciprocal axes of the conventional cell.", "The remaining notes are on the crystal's structure and ground state.", "The ground state's two gaps alone don't show whether spin–orbit coupling has inverted the bands.", "With spin–orbit coupling a gap in r²SCAN+rVV10 is usually too narrow, unless the bands are inverted, so it needn't be nearer the real one than the gap without."], "caution": "Some of these results are doubtful; see the notes after them.", "structure": {"cell": {"a": 4.466, "c": 5.949}, "sites": [["Te", "3a", 0.2649, 0, "1/3"]], "relaxed_in": "r²SCAN+rVV10", "starting_structure": "a measured one from the Crystallography Open Database"}, "values": {"refractive_index_at_long_wavelengths": 5.37, "electronic_permittivity": 28.9, "refractive_index_at_589_nm": 6.99, "refractive_index_at_589_nm_by_polarisation": {"across c": 7.14, "along c": 6.9}, "birefringence_at_long_wavelengths": 1.193, "birefringence_at_589_nm": 0.237, "abbe_number": null, "onset_of_direct_absorption_at_1_per_μm_eV": 0.68, "onset_above_band_gap_eV": 0.08, "onset_of_direct_absorption_at_10_per_μm_eV": 1.17, "direct_absorption_at_589_nm_per_μm": 96, "efficiency_of_an_ideal_solar_cell_0.5_μm_thick_by_direct_absorption_percent": 18.2}, "measured": ["The measured electronic permittivity is 23, in the basal plane (quoted by KnowledgeDoor's Elements Handbook).", "The measured refractive index is 6.246, for light of 10 μm polarised along c, at room temperature (quoted by Durvasula and Murarka, GACIAC HB-84-01, 1984).", "The measured refractive index is 4.796, for light of 10 μm polarised in the basal plane, at room temperature (quoted by Durvasula and Murarka, GACIAC HB-84-01, 1984).", "An index that is measured with visible or near-infrared light lies above its long-wavelength limit, and the more so the nearer the light is to the gap.", "Measured: electronic permittivity 36 (along c, handbook value).", "Measured: electronic permittivity 22.9 (trigonal, in the basal plane).", "Measured: refractive index 4.8 (trigonal, polycrystal, extrapolated to infinite wavelength).", "Measured: refractive index 4.9 (single crystal, at 4000 nm, in the basal plane).", "Measured: refractive index 6.25 (single crystal, along c, 4 to 8 um, approximate).", "Measured: refractive index 4.8 (single crystal, at 10600 nm, light polarisation listed as parallel, [100] acoustic wave).", "Measured: refractive index 6.25 (single crystal, at 10600 nm, along c, 293 K).", "Measured: refractive index 4.8 (in the basal plane, below the absorption edge).", "Measured: refractive index 6.372 (trigonal, at 4000 nm, along c).", "Measured: size of the birefringence 1.45 (single crystal)."], "ground_state": {"method": "r²SCAN+rVV10", "program": "dft", "energy_above_hull_meV_per_atom": 0, "magnetic_order": "none"}, "notes_on_the_results": {"notes": ["Spin–orbit coupling takes much of HSE06's least direct gap, so this spectrum, which lacks it, may be far from the real one.", "Every transition is moved up by 0.31 eV, which makes the least direct gap 0.64 eV, as in HSE06. The band gap in HSE06 is 0.60 eV, and without phonons nothing is absorbed between the two.", "The transition across r²SCAN+rVV10's least direct gap, at a point near k = (0.33, 0.33, 0.49), is allowed: its Kane energy 2|p|²/m is 1.9 eV, as a mean over polarisations (2.9 across c and 0.00 along c). Another strong transition lies only 0.04 eV higher, and isn't counted.", "Some polarisation reaches 1 per μm at 0.65 eV, and at 0.89 eV all of them do, a spread of 0.24 eV. By axis, it is first reached at 0.65 eV across c and 0.89 eV along c.", "Up to 8 eV, the mean ε₂, smoothed, has peaks of 35 at 1.4 eV and 65 at 2.2 eV.", "Light of 589 nm lies above the direct gap, so the index there is the real part of a complex one, which we haven't tested and which can change fast with the wavelength. The mean index doesn't rise from 656 nm to 486, where it is 6.87 and 3.32, so it has no Abbe number.", "Sunlight (AM1.5G) offers 62.0 mA/cm² above the band gap of 0.60 eV, of which a film 500 nm thick on a mirror, with no reflection at its front, absorbs 59.1. With only the radiative loss of a perfect absorber with that gap, a film's efficiency would be 18.2%.", "Spin–orbit coupling, which is left out, narrows the least direct gap by 0.26 eV, and may move the onsets by as much. A solar cell's efficiency could be far from this one.", "Spin–orbit coupling may invert these bands, which would make this spectrum's edge false.", "The onsets share the error of HSE06's gap. In our tests on 27 semiconductors to which it gave under 1 eV, HSE06 missed the measured gap by 0.2 eV on average.", "The remaining notes are on the crystal's structure and ground state.", "Learned potentials relaxed some other structures of this formula and put them higher, and DFT didn't calculate them, so one may still be lower.", "In r²SCAN+rVV10, a gap as narrow as this crystal's is often half the real one, or less."]}, "run_times": {"this_property": ["HSE06 single point with band energies (3 atoms, 144 k-points, bands at 3 k-points): 17 s on 16 vCPUs (AMD EPYC).", "r²SCAN+rVV10 single point with independent-particle optics, 2 runs (3 atoms, 384 k-points): 8 s (1 k-point for the optics, 5 empty bands) and 3.0 min (19 empty bands) on 4 vCPUs (AMD EPYC).", "Together these used 17 vCPU-minutes."]}}